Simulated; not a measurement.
{"formula": "Ba8Sb4H2O", "space_group": "I4/mmm", "property": "surface energy and band edges", "of": {"face": "(1 0 1)", "terminations": ["BaO, with Ba at 0.43 Å beneath it as cut", "Ba, with Sb at 0.49 Å, Ba at 0.85 Å and H at 0.96 Å beneath it as cut"]}, "method": {"name": "r²SCAN+rVV10 on a slab, with HSE06 for the band edges that are marked so", "program": "dft", "known_error": "In our tests on ten faces, ionisation energies were on average 0.4 eV off in HSE06 and 0.8 in r²SCAN, and up to 1.1 and 1.7 too low (MgO), and seven faces' affinities 0.3 and 0.4 eV off on average, and up to 0.9 and 1.2; the surface energy is untested."}, "notes": ["The cut breaks 12.2 Ba–Sb (3.62 to 3.75 Å), 2.0 Ba–H (2.71 Å) and 2.0 Ba–O (2.59 to 3.19 Å) bonds per nm², for the two new faces together.", "The slab's two sides differ, so its energy and stress are their means, and any pair of numbers is in the order of the terminations.", "The slab is bare and stoichiometric. A learned potential (PET-OMat) chose its cut and starting positions, from which r²SCAN+rVV10 relaxed it, with its middle held. A reconstruction may have been missed.", "The remaining notes are on the crystal's structure and ground state.", "Without spin–orbit coupling, a narrow gap in r²SCAN+rVV10 of a compound of Sb, Te, Hg or Tl can be too wide as well as too narrow.", "With spin–orbit coupling a gap in r²SCAN+rVV10 is usually too narrow, so it needn't be nearer the real one than the gap without."], "structure": {"cell": {"a": 5.182, "c": 37.761}, "sites": [["Ba", "4c", 0, 0.5, 0], ["Ba", "4d", 0, 0.5, 0.25], ["Ba", "4e", 0, 0, 0.0846], ["Ba", "4e", 0, 0, 0.3407], ["Sb", "4e", 0, 0, 0.1798], ["Sb", "4e", 0, 0, 0.433], ["O", "2a", 0, 0, 0], ["H", "4e", 0, 0, 0.2711]], "relaxed_in": "r²SCAN+rVV10", "starting_structure": "a calculated one from the Materials Project", "slab": {"atoms": 45, "thickness_A": 15.4, "surface_cell": {"a": 5.18, "b": 19.23, "gamma": 97.7}}}, "values": {"mean_surface_energy_J_per_m2": 0.63, "ionisation_energy_eV": [2.38, 2.61], "electron_affinity_eV": [1.48, 1.71], "ionisation_energy_hse06_eV": [2.46, 2.69], "electron_affinity_hse06_eV": [1.32, 1.55], "mean_tensile_surface_stress_averaged_over_directions_N_per_m": 0.2, "outer_atoms_move_out_from_slab_middle_A": [{"Ba": 0.07, "O": -0.08}, {"Ba": -0.44}]}, "ground_state": {"method": "r²SCAN+rVV10", "program": "dft", "energy_above_hull_meV_per_atom": 6, "magnetic_order": "none"}, "notes_on_the_results": {"notes": ["The values leave out spin–orbit coupling, which takes the crystal's gap from 0.90 to 0.72 eV, and can move both band edges.", "Another cut of this face gives 0.63 J/m²."]}, "run_times": {"this_property": ["The learned potential PET-OMat, first guess at the structure, which DFT may not use (15 atoms): 12 s on 4 vCPUs (AMD EPYC).", "The learned potential PET-OMat, screening and relaxations of candidate slabs, 4 runs: from 65 s (at most 200 atoms, 1 face) to 7.9 min (at most 128 atoms, 13 faces) on 16 vCPUs, summing to 13 min.", "r²SCAN+rVV10 single point, 16 runs: from 16 s (30 atoms, 4 k-points, cell with vacuum) to 3.8 min (150 atoms, 6 k-points, cell with vacuum) on 16 vCPUs (AMD EPYC), summing to 18 min.", "r²SCAN+rVV10 single point, 5 runs (15 atoms): from 17 s (16 k-points, cell with vacuum) to 52 s (96 k-points) on 4 vCPUs (AMD EPYC), summing to 2.9 min.", "r²SCAN+rVV10 relaxation in a fixed cell, 10 runs (cell with vacuum): from 14 s (15 atoms, 25 k-points, 6 steps) to 5.0 min (150 atoms, 5 k-points, 7 steps) on 16 vCPUs (AMD EPYC), summing to 20 min.", "r²SCAN+rVV10 single point with band energies, 5 runs (cell with vacuum): from 32 s (30 atoms, 36 k-points, bands at 17 k-points) to 10 min (150 atoms, 6 k-points, bands at 13 k-points) on 16 vCPUs (AMD EPYC), summing to 20 min.", "r²SCAN+rVV10 single point with band energies (15 atoms, 49 k-points, bands at 1 k-point): 16 s on 4 vCPUs (AMD EPYC).", "HSE06 single point with band energies (15 atoms, 49 k-points, bands at 3 k-points): 30 s on 32 vCPUs (AMD EPYC).", "HSE06 single point, 3 runs (cell with vacuum): from 34 s (15 atoms, 16 k-points) to 9.1 min (60 atoms, 4 k-points) on 16 vCPUs (AMD EPYC), summing to 12 min.", "Together these used 22 vCPU-hours.", "These runs were for 5 cuts of its faces together."]}}